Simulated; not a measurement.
{"formula": "ZnNpO4", "space_group": "Cmmm", "property": "magnetic ground state among collinear orders", "method": {"name": "r²SCAN+U (U = 1 eV on Np)", "program": "dft", "known_error": "Our tests don't give its error for the magnetic order of a compound of Np or Pu, and it can choose the wrong order, or give one to a crystal that really has none."}, "notes": ["The moments are spins alone, and a site's is that within a sphere whose radius is about 0.4 of its atom's shortest bond.", "A label such as O1 counts that element's sites, in the structure's order.", "The values with spin–orbit coupling rest on a further run, with no atom moved and the spins started along c. All the others leave it out. A small change in an actinide's spin doesn't show that the coupling matters little.", "The moments on neptunium are the spins alone, without the orbital moment, which opposes the spin and is usually as large or larger. The real moments on neptunium, and their order, may be quite different, or they may vanish.", "With spin–orbit coupling a gap in r²SCAN+U is usually too narrow, so it needn't be nearer the real one than the gap without."], "caution": "Some of these results are doubtful; see the notes after them.", "structure": {"cell": {"a": 6.525, "b": 6.493, "c": 3.491}, "sites": [["Zn", "2a", 0, 0, 0], ["Np", "2c", 0.5, 0, 0.5], ["O", "4h", 0.2079, 0, 0.5], ["O", "4i", 0, 0.3017, 0]], "relaxed_in": "r²SCAN+U (U = 1 eV on Np)", "starting_structure": "a calculated one, made by putting other elements into a structure from the Materials Project or the Crystallography Open Database and relaxing it with the learned potential PET-OMat"}, "values": {"magnetic_order": "antiferromagnetic", "kind_of_order_is_decided_in_this_method": true, "net_moment_μB_per_formula_unit": 0.0, "site_moments_μB": {"Np": [0.95, -0.95], "O1": [0.05, -0.05]}, "with_spin_orbit": {"sizes_of_spin_moments_μB": {"Np": 0.86}}, "without_it_on_the_same_k_points": {"sizes_of_spin_moments_μB": {"Np": 0.95}}, "list_of_orders": [{"order": "the ground state's order (spins opposed in all of the Np–Np pairs at 3.49 Å and half at 4.60 Å)", "energy_meV_per_magnetic_atom": -5.7}, {"order": "spins opposed in all of the Np–Np pairs at 3.49 Å and none at 4.60 Å", "energy_meV_per_magnetic_atom": -5.3}, {"order": "spins opposed in all of the Np–Np pairs at 3.49 Å and all at 4.60 Å", "energy_meV_per_magnetic_atom": -4.6}, {"order": "spins opposed in half of the Np–Np pairs at 3.49 Å and none at 4.60 Å", "energy_meV_per_magnetic_atom": -2.6}, {"order": "parallel spins", "energy_meV_per_magnetic_atom": 0}]}, "ground_state": {"method": "r²SCAN+U", "program": "dft", "energy_above_hull_meV_per_atom": 0}, "notes_on_the_results": {"notes": ["By their coarse meshes of k-points, the list's energies can be several meV off.", "Spins are opposed in all of the Np–Np pairs at 3.49 Å and in half at 4.60 Å. The spins form alternating (111) layers, 2.8 Å apart.", "This is the lowest state found from eight collinear starts. The list's distances and energies, per Np, are from rougher runs with fewer k-points, on the structure relaxed from parallel spins. With the full k-points, and relaxed only where that promised a gain, this state lies 5.7 meV per Np below parallel spins. Relaxing this order promised next to no gain, so its structure is the one to which the parallel start relaxed. The list leaves out further states, from −1.1 up.", "The electrons with a U may settle in several states, and this is the lowest that a search found in this cell."]}}